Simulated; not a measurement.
{"formula": "Cu2HfS3", "space_group": "P2_1/m", "property": "spin–orbit splittings at the band edges", "method": {"name": "r²SCAN with spin–orbit coupling", "program": "dft", "known_error": "In our tests on 11 semiconductors with no atom heavier than tellurium, r²SCAN's split-off energies were typically 5% under the measured ones (in Carrier and Wei, arXiv:cond-mat/0403409), while its gaps are usually too narrow, and its spin splittings have had only one test against measurement (Sakano et al., arXiv:1205.3005)."}, "notes": ["The bands, and so the gap, were made self-consistent with spin–orbit coupling, with no atom moved.", "The crystal has an inversion, which with time reversal keeps every level twofold, so no band's spins are split.", "Coordinates of k are in the reciprocal axes of the conventional cell.", "The remaining notes are on the crystal's structure and ground state.", "r²SCAN puts Cu's and Ag's filled d levels too high, so such a compound's gap is typically 0.6 to 1.1 eV too narrow, and can close."], "values": {"r²SCAN_gap_without_the_coupling_eV": 0.71, "r²SCAN_gap_with_the_coupling_eV": 0.71, "valence_top_at": "Γ", "conduction_bottom_at": "near k = (0.46, 0, −0.33)", "valence_spin_splitting_meV": 0, "valence_spin_splitting_coefficient_α_eV_Å": 0, "conduction_spin_splitting_meV": 0, "conduction_spin_splitting_coefficient_α_eV_Å": 0}, "structure": {"cell": {"a": 6.153, "b": 3.68, "c": 10.117, "beta": 94.22}, "sites": [["Cu", "2e", 0.0537, 0.25, 0.413], ["Cu", "2e", 0.6433, 0.25, 0.2571], ["Hf", "2e", 0.9876, 0.25, 0.8285], ["S", "2e", 0.2062, 0.25, 0.627], ["S", "2e", 0.2773, 0.25, 0.2483], ["S", "2e", 0.7803, 0.25, 0.0539]], "relaxed_in": "r²SCAN", "starting_structure": "a guess, made by putting other elements into another crystal's structure, and relaxing or resizing it with learned potentials"}, "ground_state": {"method": "r²SCAN", "program": "dft", "energy_above_hull_meV_per_atom": 0, "magnetic_order": "none"}, "notes_on_the_results": {"notes": ["Without the coupling, neither edge is a threefold level that lies clear of the other bands, so no split-off energy is given."]}, "run_times": {"this_property": ["r²SCAN+SOC single point with band energies (12 atoms, 60 k-points, with a search for the band edges over many further k-points): 20 s on 16 vCPUs (AMD EPYC)."]}}